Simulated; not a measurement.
{"formula": "Fe2NbGe", "space_group": "Fm-3m", "property": "optical response and colour of a metal", "method": {"name": "r²SCAN", "program": "dft", "known_error": "In our tests on 21 metals, its reflectance near 633 nm missed the measured one by 4 percentage points in the median, but by 19 to 28 in copper, TiN and AuAl₂, and in an earlier test by 38 in VN."}, "notes": ["The spectrum is that of independent particles, without local fields or spin–orbit coupling. The free electrons' damping isn't calculated, but taken as 0.1 eV. The transitions between bands are smeared by 0.1 eV, and their lifetimes, which would smooth peaks and dips, are left out.", "A reflectance is a flat surface's at normal incidence, and the colour is that of its mirror reflection in daylight. They and ε are means over polarisations. The film is free-standing and has that mean ε, and the sunlight is AM1.5G. The sphere is far smaller than the wavelength, and a value for a range is a mean over photon energy. The dip is the lowest clear local minimum from 390 to 750 nm, and its place is only rough.", "These are the figures of the magnetic order that is given, and can change much with that order. The plasma energy and colour can be far off if the moments are false. Its magnetic order, with its orbitals, has less symmetry than the structure, and so adds to any difference between polarisations. Domains, or warmth, would average that part out.", "The lowest plasmon is taken as the first energy at which ε₁ rises through zero with an ε₂ under 2, or under 5 if that zero is sharp. The strongest peak of energy loss can lie far higher. Over 8 eV ε₁ often grazes zero, so the plasmon can be many eV wide, and another zero could have counted. Its energy hasn't been tested against measurement.", "The remaining notes are on the crystal's structure and ground state.", "r²SCAN puts the magnetic metals Cr, Fe and Co too low in energy beside many of their compounds, so one that has been made can seem unstable, most of all where that element is among its competing phases.", "r²SCAN can give a metal moments that are too large, or that the real one lacks, and can choose the wrong order."], "caution": "The crystal's structure or ground state is in some doubt; see the notes after the results.", "structure": {"cell": {"a": 5.954}, "sites": [["Fe", "8c", 0.25, 0.25, 0.25], ["Nb", "4a", 0, 0, 0], ["Ge", "4b", 0.5, 0.5, 0.5]], "relaxed_in": "r²SCAN", "starting_structure": "a calculated one from the Alexandria database"}, "values": {"unscreened_plasma_energy_of_free_electrons_eV": 3.72, "polarisation_of_plasmon_and_onset": "in the direction in which the crystal conducts best", "lowest_plasmon_eV": 16.67, "interband_onset_eV": null, "reflectance_percent": {"450 nm": 51, "550 nm": 48, "633 nm": 54, "650 nm": 54}, "permittivity_at_633_nm": {"ε1": 7.4, "ε2": 24}, "dip_in_reflectance": {"wavelength_nm": 520, "reflectance_percent": 47}, "interband_ε2": {"0.5 eV": 29, "0.75 eV": 24, "1 eV": 23, "1.25 eV": 24, "1.5 eV": 24, "2 eV": 23, "3 eV": 29, "5 eV": 13}, "colour_CIELAB": {"L*": 75, "a*": 5, "b*": -2, "C*": 6}, "sunlight_absorbed_by_an_opaque_piece_percent": 46, "daylight_through_a_10_nm_film_percent": 22, "width_of_hyperbolic_range_eV": null, "absorption_of_a_small_sphere_in_water_um2_per_um3": {"400 to 700 nm": 8.2, "700 to 1350 nm": 3.8}, "mean_interband_ε2_from_800_to_2500_nm": 24}, "ground_state": {"method": "r²SCAN", "program": "dft", "energy_above_hull_meV_per_atom": 177, "magnetic_order": "antiferromagnetic"}, "notes_on_the_results": {"notes": ["The free electrons' plasma energy is 3.72 eV (4.4 along a, 4.4 along b and 1.7 along c). The plasmon is given for light polarised in the direction in which the crystal conducts best. That polarisation's ε₁ first rises through zero at 0.88 eV, but with an ε₂ of 30 that is too damped to count as a plasmon. The lowest zero that is sharp, or has little loss, is the plasmon at 16.67 eV.", "Up to 8 eV, the mean ε₂ of the transitions between bands has a local peak of 29 at 3.1 eV. For light polarised in the direction in which the crystal conducts best, the ε₂ of the transitions between bands is already over 1 at 0.3 eV, the lowest energy that is looked at, so no onset is given. A clear window, in which it stays under 1 just above the plasmon, is looked for only where the plasmon lies under 5 eV.", "At 633 nm, depending on the polarisation, the reflectance runs from 51 to 55%, a contrast of 4 points.", "The absorption of a small sphere of it in water has no strong, clear peak between 0.5 and 5 eV, but rises to 40 μm² per μm³ by 5 eV. The sphere's plasmon needs ε₁ near −3.5 and a small ε₂.", "From 0.3 eV, the lowest energy that is looked at, to 0.87 eV, ε₁ is negative for one polarisation and positive for another, and that is the widest of several such stretches. But to count as hyperbolic it has to be larger in size than ε₂ in both, and no such range is 0.05 eV wide. Within that stretch it comes nearest at 0.54 eV, where ε is −32 + 45i along a and 14 + 19i along c.", "The order of its spins splits polarisations that the structure makes alike, so its contrast between polarisations and any hyperbolic range may owe something to that order, and aren't given as values.", "The remaining notes are on the crystal's structure and ground state.", "In its magnetic order, a distortion strains the crystal by up to 2.6%, which is averaged out in the structure that is given."]}, "run_times": {"this_property": ["r²SCAN single point with independent-particle optics (8 atoms, 768 k-points, 384-point k-mesh for the optics, 124 bands, k·p interpolation between the k-points, spin-polarised): 4.9 min on 4 vCPUs (Intel Xeon)."]}}